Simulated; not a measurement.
{"formula": "LiTlAgCl3", "space_group": "P2_1/m", "property": "refractive index and optical absorption", "method": {"name": "r²SCAN+rVV10 by independent particles, moved to HSE06's gap, without excitons, local fields, phonons or spin–orbit coupling", "program": "dft", "known_error": "In our tests on 54 crystals with direct gaps over 1.2 eV, it missed the refractive index measured below the gap by 3% on average, while Abbe numbers were about a quarter too high, and absorption near the edge was often only half the measured."}, "notes": ["The onsets rest on HSE06's gap, which is too narrow in such halides, and leave out excitons, which lower a real edge and so take back part of that error. In our tests on five, that gap lay from 1.5 eV under the measured edge of absorption to 0.3 above it.", "In our tests on five halides of Tl or Pb, HSE06's gap with the coupling was 0.4 to 1.0 eV narrower than the measured one.", "Coordinates of k are in the reciprocal axes of the conventional cell.", "The remaining notes are on the crystal's structure and ground state.", "r²SCAN+rVV10 puts Cu's and Ag's filled d levels too high, so such a compound's gap is typically 1 to 2 eV too narrow, and can close."], "caution": "Some of these results are doubtful; see the notes after them.", "values": {"refractive_index_at_long_wavelengths": 1.97, "electronic_permittivity": 3.88, "refractive_index_at_589_nm": 2.03, "refractive_index_at_589_nm_by_polarisation": {"at 49° from c": 2.01, "along b": 2.01, "at 28° from a": 2.06}, "birefringence_at_long_wavelengths": 0.049, "birefringence_at_589_nm": 0.055, "abbe_number": 24, "onset_of_direct_absorption_at_1_per_μm_eV": 4.19, "onset_above_band_gap_eV": 0.09, "onset_of_direct_absorption_at_10_per_μm_eV": 4.45, "direct_absorption_at_589_nm_per_μm": 0, "efficiency_of_an_ideal_solar_cell_0.5_μm_thick_by_direct_absorption_percent": 0.0}, "structure": {"cell": {"a": 7.44, "b": 3.752, "c": 10.777, "beta": 110.42}, "sites": [["Li", "2e", 0.1936, 0.25, 0.0867], ["Tl", "2e", 0.7912, 0.25, 0.2852], ["Ag", "2e", 0.6214, 0.25, 0.6451], ["Cl", "2e", 0.015, 0.25, 0.8588], ["Cl", "2e", 0.2479, 0.25, 0.4712], ["Cl", "2e", 0.5677, 0.25, 0.8644]], "relaxed_in": "r²SCAN+rVV10", "starting_structure": "a calculated one from the Alexandria database"}, "ground_state": {"method": "r²SCAN+rVV10", "program": "dft", "energy_above_hull_meV_per_atom": 53, "magnetic_order": "none"}, "notes_on_the_results": {"notes": ["Every transition is moved up by 0.73 eV, which makes the least direct gap 4.19 eV, as in HSE06. The band gap in HSE06 is 4.10 eV, and without phonons nothing is absorbed between the two.", "The transition across r²SCAN+rVV10's least direct gap, at a point near k = (0.52, 0, −0.37), is allowed: its Kane energy 2|p|²/m is 1.04 eV, as a mean over polarisations.", "The polarisations' onsets lie close together: their spread, from where one reaches 1 per μm to where all do, is 0.05 eV.", "Up to 11 eV, the mean ε₂, smoothed by 0.1 eV, has peaks of 4.9 at 6.7 eV and 4.3 at 9.0 eV.", "Spin–orbit coupling, which is left out, narrows the least direct gap by 0.08 eV, and may move the onsets by as much.", "The remaining notes are on the crystal's structure and ground state.", "The crystal's relaxation moved far from the starting structure."]}, "run_times": {"this_property": ["HSE06 single point with band energies (12 atoms, 18 k-points, bands at 13 k-points): 8 s on 16 vCPUs (AMD EPYC).", "r²SCAN+rVV10 single point with independent-particle optics (12 atoms, 60 k-points, 30-point k-mesh for the optics, 109 bands, k·p interpolation between the k-points): 64 s on 4 vCPUs (Intel Xeon).", "r²SCAN+rVV10 single point with independent-particle optics (12 atoms, 60 k-points, 1 k-point for the optics, 24 empty bands): 38 s on 4 vCPUs (Intel Xeon).", "Together these used 8.9 vCPU-minutes."]}}